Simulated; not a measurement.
{"material": "amorphous SiO₂/largely crystalline HfO₂ with an oxide layer of 50% Gd and 50% Ta", "family": "dipole layers between amorphous silica and largely crystalline hafnia", "design": {"dopant": "Gd", "codopant": "Ta", "share": 50}, "added_cations_1e14_per_cm2": {"Gd": 3.63, "Ta": 3.63}, "method": "Learned potentials made this structure. NEP89 quenched the two films, and PET-MAD relaxed them, and then, with every mass set to 25 u, melted the middle of the stack at 5000 K, held it at 3200 K for 4.5 ps, cooled it to 1400 K in 9 ps and then to 100 K, and relaxed it. r²SCAN in VASP at 420 eV (PAW, Γ point, dipole correction) then relaxed it for up to 12 steps, towards 0.12 eV/Å. Atoms tagged 0 stayed where the potentials put them, and those tagged 2 moved as one body. A threshold shift is the vacuum step of a blank, which is the same stack with a layer of HfO₂, less this stack's. The learned potential is poor for open 4f shells, so it melted Y in place of Gd, and only the DFT relaxation tells the two apart. There Gd is trivalent, with its 4f electrons held in the core, so their levels are left out of the gap. Our DFT code has no PAW file of Eu, Gd or Yb with 4f in the core, so VASP calculated these cells. The undoped ones are our DFT code's.", "check_against_measurements": "This method missed its check: for six elements, differences between mean shifts were 0.32 V off, where 0.25 was allowed and predicting no change gives 0.44. That supports a large change's direction, and not its size. The other quantities are unchecked. Measured with Gd alone, in other stacks: about −0.35 V from a cap of unknown dose, though +0.11 V without the gate's silicon overlayer (Caraveo-Frescas et al., Applied Physics Letters, 2012).", "limits": "There is no silicon channel, gate metal or fixed charge, and the layer was put at the interface by hand. The potentials have no explicit long-range electrostatics. PET-MAD's energies favour large dipoles more than r²SCAN's do, so it probably exaggerates differences between layers. The slab's free faces can set its gap. The melt's height is fixed by an assumed volume for each oxide, which the added thickness mostly repeats.", "note": "This is one small glass. Its step scatters from glass to glass by 0.6 to 1.2 V, depending on the layer, so only the mean of many is a prediction. A state's shares are of its weight inside VASP's PAW spheres, and another division would give other shares.", "zero_of_the_shifts": "The blank only adds HfO₂ to HfO₂, which should shift nothing, yet its vacuum step lies 0.26 ± 0.05 V from that of the stack with no layer, for an unknown cause. So the zero of these shifts is unsure by about that much, and those from the blank were mostly more negative than the measured ones. This layer's mean shift is negative from the blank and positive from the stack with no layer, so the calculation doesn't show which way it moves a threshold.", "threshold_shift_of_all_cells_V": {"mean": -0.164, "standard_error": 0.07, "cells": 128, "mean_from_the_stack_with_no_layer": 0.1}, "r2SCAN": {"vacuum_step_hafnia_less_silica_eV": -1.867, "slab_gap_eV": 4.139, "highest_filled_state_shares": {"Si": 0.0, "O": 0.95, "Hf": 0.05, "Gd": 0.0, "Ta": 0.0}, "lowest_empty_state_shares": {"Si": 0.01, "O": 0.16, "Hf": 0.06, "Gd": 0.03, "Ta": 0.75}, "threshold_shift_V": 0.359, "largest_force_left_eV_per_angstrom": 0.085, "dopants": {"Gd": {"effective_coordination_number": 4.76, "oxygen_bond_angstrom": 2.238, "share_of_its_oxygens_on_Si": 0.16, "share_of_its_oxygens_on_Hf": 0.74}, "Ta": {"effective_coordination_number": 4.55, "oxygen_bond_angstrom": 1.909, "share_of_its_oxygens_on_Si": 0.24, "share_of_its_oxygens_on_Hf": 0.53}}, "Si_O_Si_bridges": 43, "oxygens_on_one_Si": 10, "O_O_bonds": 0}, "structure_from_the_learned_potentials": {"cell_angstrom": [10.5, 10.5, 30.0], "elements": "Si O O O O O O Si O Si O O Si O Si Si O O O O O O O Si O Si Si Si O Si O O Si O Si O O O Si Si O O O O O O Si Si O O O O O O Si Si O O O O O Si Si O O O O Si O Si O Si O Hf Hf O Hf Hf Hf O O Hf Hf O O Hf Hf O Hf O O O O O O O Hf O Hf Hf O O O Hf O O O O O O Hf O O Hf O O O Hf O O O Hf O O O Hf O Hf O O O O O O O Hf Hf O Hf Hf O O O O O Gd O O Gd O O Ta O O O Ta O O O O Gd O Gd Ta O O O Ta", "tags": "000101010101000101100110101010011100000101101001111000110010110010111110122221212221221211212122211112212211221111111222222112211121212112212111111111111111111111111111", "positions_angstrom": [[4.192, 7.309, 6.54], [10.113, 2.678, 7.216], [5.676, 0.878, 5.418], [4.029, 5.038, 12.423], [7.445, 2.252, 6.923], [3.349, 9.9, 12.003], [2.158, 2.069, 6.694], [3.809, 8.427, 11.56], [2.629, 6.923, 6.312], [1.31, 2.355, 12.732], [1.363, 6.406, 8.64], [2.709, 7.665, 10.646], [7.486, 5.762, 8.874], [6.693, 7.176, 8.761], [5.198, 10.013, 6.237], [8.366, 0.301, 10.1], [8.448, 8.192, 6.673], [7.804, 5.499, 10.435], [8.396, 7.87, 11.609], [10.499, 6.681, 6.272], [5.989, 3.708, 5.55], [5.994, 3.782, 11.485], [0.156, 8.054, 10.3], [3.377, 1.341, 7.49], [10.486, 8.811, 12.912], [1.363, 6.176, 7.012], [9.008, 2.071, 13.767], [5.959, 2.256, 6.3], [5.744, 9.893, 13.389], [1.162, 3.162, 7.376], [6.44, 9.789, 7.258], [8.04, 8.461, 16.914], [1.327, 6.957, 10.175], [9.568, 10.306, 11.049], [8.837, 1.728, 7.52], [5.156, 6.067, 6.18], [8.263, 9.516, 9.076], [6.666, 4.734, 7.92], [5.213, 7.354, 9.378], [0.463, 5.425, 12.745], [4.788, 8.552, 5.633], [5.76, 1.794, 13.195], [4.859, 5.815, 10.004], [4.737, 2.256, 7.4], [7.154, 0.526, 11.224], [1.644, 3.34, 8.931], [6.424, 5.077, 6.326], [6.771, 0.469, 12.824], [10.41, 1.616, 13.14], [3.744, 3.324, 10.365], [0.961, 3.905, 13.013], [8.926, 6.031, 8.19], [8.643, 1.626, 9.128], [3.774, 10.405, 6.906], [6.402, 3.332, 12.974], [8.039, 6.288, 11.866], [4.245, 7.67, 8.137], [7.83, 5.786, 5.825], [5.118, 8.432, 10.568], [1.404, 4.589, 6.689], [1.078, 5.788, 11.274], [9.785, 8.749, 11.482], [8.938, 6.659, 6.68], [8.978, 0.225, 6.908], [2.6, 1.818, 13.544], [2.813, 1.052, 8.987], [9.339, 5.62, 12.612], [2.484, 2.397, 9.92], [1.579, 2.005, 11.176], [4.623, 4.535, 10.995], [6.689, 6.148, 12.755], [8.029, 9.513, 7.466], [7.783, 1.607, 20.63], [9.615, 1.525, 24.156], [4.367, 9.358, 23.055], [0.868, 7.92, 24.579], [6.116, 1.523, 24.156], [0.892, 3.076, 19.249], [9.615, 6.774, 24.155], [4.333, 9.641, 20.874], [2.617, 8.242, 22.762], [7.865, 9.361, 23.058], [2.616, 6.771, 24.152], [9.626, 2.064, 18.918], [0.863, 5.479, 24.521], [0.866, 4.108, 23.053], [9.597, 5.813, 20.383], [7.861, 5.481, 24.528], [2.637, 0.513, 20.44], [0.998, 9.588, 20.762], [7.867, 2.674, 24.582], [9.673, 9.736, 18.947], [6.116, 2.994, 22.767], [7.839, 6.946, 20.556], [7.867, 7.923, 24.582], [4.365, 7.92, 24.581], [7.864, 4.111, 23.056], [2.757, 9.855, 18.666], [4.318, 3.142, 19.265], [6.055, 0.468, 20.423], [7.946, 9.629, 20.919], [2.616, 2.991, 22.761], [4.364, 2.67, 24.58], [0.865, 8.372, 19.025], [7.861, 0.232, 24.53], [9.604, 0.272, 22.571], [9.692, 7.202, 18.801], [4.154, 0.773, 15.897], [0.868, 2.67, 24.58], [2.611, 0.267, 22.57], [2.62, 5.864, 20.467], [6.286, 9.599, 18.958], [4.324, 4.357, 20.948], [7.717, 3.072, 19.247], [4.365, 1.648, 20.687], [4.22, 8.546, 16.799], [6.077, 4.356, 19.089], [0.866, 9.358, 23.054], [9.615, 8.246, 22.767], [6.111, 0.271, 22.57], [0.863, 0.229, 24.523], [4.366, 4.109, 23.053], [2.612, 5.517, 22.569], [2.56, 1.965, 18.908], [4.201, 3.656, 17.172], [6.116, 6.772, 24.155], [6.11, 5.52, 22.569], [6.162, 5.733, 20.496], [0.872, 6.926, 20.618], [0.72, 4.377, 20.817], [4.366, 0.229, 24.526], [4.161, 7.613, 12.946], [6.117, 8.245, 22.767], [9.258, 4.545, 18.711], [9.604, 5.521, 22.57], [9.621, 0.574, 20.452], [8.03, 8.516, 19.173], [9.616, 2.996, 22.767], [2.616, 1.522, 24.153], [3.871, 0.285, 13.686], [4.366, 5.478, 24.525], [6.42, 6.912, 18.377], [7.906, 4.375, 20.913], [0.874, 1.638, 20.737], [1.247, 8.846, 16.861], [4.485, 8.337, 19.011], [8.072, 0.716, 13.82], [7.671, 3.15, 17.12], [5.612, 2.529, 16.199], [0.724, 3.912, 17.123], [8.022, 3.109, 12.975], [3.005, 9.818, 16.636], [3.706, 5.845, 15.169], [0.953, 6.252, 14.052], [2.592, 4.462, 19.041], [9.34, 3.987, 16.699], [6.135, 6.91, 15.259], [4.45, 6.82, 20.526], [2.505, 7.022, 18.631], [9.365, 2.841, 15.176], [0.827, 8.245, 14.662], [8.723, 5.662, 16.15], [2.662, 5.184, 16.916], [7.266, 6.869, 16.659], [5.841, 4.054, 14.333], [5.959, 1.867, 18.708], [2.596, 9.565, 14.723], [4.92, 6.087, 13.781]]}, "structure_after_r2SCAN": {"cell_angstrom": [10.5, 10.5, 30.0], "elements": "Si O O O O O O Si O Si O O Si O Si Si O O O O O O O Si O Si Si Si O Si O O Si O Si O O O Si Si O O O O O O Si Si O O O O O O Si Si O O O O O Si Si O O O O Si O Si O Si O Hf Hf O Hf Hf Hf O O Hf Hf O O Hf Hf O Hf O O O O O O O Hf O Hf Hf O O O Hf O O O O O O Hf O O Hf O O O Hf O O O Hf O O O Hf O Hf O O O O O O O Hf Hf O Hf Hf O O O O O Gd O O Gd O O Ta O O O Ta O O O O Gd O Gd Ta O O O Ta", "tags": "000101010101000101100110101010011100000101101001111000110010110010111110122221212221221211212122211112212211221111111222222112211121212112212111111111111111111111111111", "positions_angstrom": [[4.192, 7.309, 6.54], [10.113, 2.678, 7.216], [5.676, 0.878, 5.418], [4.076, 5.033, 12.369], [7.445, 2.252, 6.923], [3.351, 10.004, 11.864], [2.158, 2.069, 6.694], [3.796, 8.515, 11.462], [2.629, 6.923, 6.312], [1.335, 2.339, 12.67], [1.363, 6.406, 8.64], [2.702, 7.746, 10.565], [7.486, 5.762, 8.874], [6.693, 7.176, 8.761], [5.198, 10.013, 6.237], [8.359, 0.31, 10.074], [8.448, 8.192, 6.673], [7.885, 5.472, 10.407], [8.435, 7.906, 11.521], [10.499, 6.681, 6.272], [5.989, 3.708, 5.55], [6.044, 3.772, 11.378], [0.155, 8.106, 10.167], [3.377, 1.341, 7.49], [10.583, 8.743, 12.769], [1.363, 6.176, 7.012], [9.086, 1.967, 13.605], [5.959, 2.256, 6.3], [5.709, 9.92, 13.306], [1.162, 3.162, 7.376], [6.44, 9.789, 7.258], [8.331, 8.442, 16.585], [1.331, 7.01, 10.136], [9.572, 10.347, 11.023], [8.837, 1.728, 7.52], [5.156, 6.067, 6.18], [8.263, 9.516, 9.076], [6.666, 4.734, 7.92], [5.213, 7.354, 9.378], [0.487, 5.426, 12.722], [4.788, 8.552, 5.633], [5.84, 1.832, 13.171], [4.867, 5.822, 9.981], [4.737, 2.256, 7.4], [7.137, 0.536, 11.171], [1.644, 3.34, 8.931], [6.424, 5.077, 6.326], [6.776, 0.459, 12.762], [10.5, 1.479, 13.043], [3.773, 3.315, 10.321], [0.873, 3.865, 12.892], [8.926, 6.031, 8.19], [8.643, 1.626, 9.128], [3.774, 10.405, 6.906], [6.527, 3.342, 12.842], [8.115, 6.329, 11.783], [4.245, 7.67, 8.137], [7.83, 5.786, 5.825], [5.133, 8.475, 10.523], [1.404, 4.589, 6.689], [1.099, 5.887, 11.287], [9.819, 8.781, 11.376], [8.938, 6.659, 6.68], [8.978, 0.225, 6.908], [2.654, 1.925, 13.503], [2.813, 1.052, 8.987], [9.367, 5.684, 12.619], [2.508, 2.396, 9.892], [1.62, 1.973, 11.136], [4.652, 4.521, 10.94], [6.715, 6.223, 12.572], [8.029, 9.513, 7.466], [7.945, 1.575, 20.297], [9.8, 1.503, 23.779], [4.552, 9.336, 22.678], [1.054, 7.897, 24.203], [6.301, 1.501, 23.78], [1.077, 3.014, 18.925], [9.8, 6.752, 23.778], [4.539, 9.61, 20.522], [2.802, 8.219, 22.386], [8.05, 9.339, 22.682], [2.802, 6.749, 23.775], [9.778, 2.051, 18.606], [1.048, 5.456, 24.145], [1.051, 4.085, 22.677], [9.776, 5.787, 20.054], [8.046, 5.459, 24.152], [2.818, 0.484, 20.115], [1.17, 9.558, 20.465], [8.052, 2.651, 24.205], [9.857, 9.707, 18.642], [6.302, 2.971, 22.39], [8.018, 6.919, 20.219], [8.052, 7.9, 24.206], [4.551, 7.897, 24.204], [8.05, 4.089, 22.68], [2.906, 9.785, 18.426], [4.484, 3.102, 18.933], [6.231, 0.436, 20.063], [8.126, 9.605, 20.568], [2.801, 2.969, 22.385], [4.549, 2.648, 24.204], [1.034, 8.343, 18.756], [8.046, 0.21, 24.154], [9.789, 0.25, 22.194], [9.878, 7.168, 18.492], [4.206, 0.783, 15.69], [1.054, 2.647, 24.203], [2.797, 0.245, 22.193], [2.793, 5.822, 20.116], [6.503, 9.572, 18.604], [4.497, 4.321, 20.596], [7.873, 3.05, 18.939], [4.536, 1.611, 20.346], [4.289, 8.569, 16.449], [6.235, 4.32, 18.759], [1.052, 9.335, 22.677], [9.8, 8.224, 22.39], [6.296, 0.248, 22.194], [1.048, 0.206, 24.147], [4.551, 4.086, 22.677], [2.798, 5.495, 22.192], [2.735, 1.9, 18.565], [4.338, 3.606, 16.877], [6.302, 6.749, 23.779], [6.295, 5.498, 22.192], [6.351, 5.709, 20.14], [1.048, 6.878, 20.312], [0.881, 4.337, 20.468], [4.552, 0.206, 24.15], [4.123, 7.683, 12.84], [6.302, 8.222, 22.39], [9.399, 4.537, 18.4], [9.789, 5.499, 22.193], [9.779, 0.559, 20.108], [8.227, 8.486, 18.842], [9.801, 2.973, 22.39], [2.801, 1.5, 23.777], [3.858, 0.339, 13.558], [4.551, 5.455, 24.148], [6.654, 6.888, 18.045], [8.075, 4.354, 20.569], [1.049, 1.59, 20.387], [1.318, 8.866, 16.706], [4.682, 8.284, 18.634], [8.101, 0.654, 13.732], [7.803, 3.162, 16.854], [5.788, 2.493, 15.893], [0.87, 3.775, 16.858], [8.131, 3.02, 12.789], [3.068, 9.857, 16.414], [3.938, 5.938, 15.074], [1.042, 6.135, 14.083], [2.746, 4.387, 18.739], [9.491, 3.955, 16.433], [6.324, 7.048, 14.986], [4.63, 6.757, 20.16], [2.642, 6.96, 18.316], [9.479, 2.734, 14.984], [0.798, 8.198, 14.6], [8.942, 5.633, 15.801], [2.732, 5.124, 16.601], [7.506, 6.862, 16.327], [6.034, 4.136, 14.176], [6.13, 1.831, 18.397], [2.548, 9.634, 14.532], [5.019, 6.191, 13.602]]}, "run_times": ["melt and quench of 2 cells with the learned potential PET-MAD, 64 runs (168 atoms): 2,312 to 5,656 s each on 4 vCPUs (AMD EPYC, Intel Xeon).", "r²SCAN relaxation in VASP, 128 runs (168 atoms): 1,260 to 5,704 s each on 16 vCPUs (AMD EPYC, Intel Xeon).", "HSE06 single point in VASP, 4 runs (168 atoms): 2,047 to 4,325 s each on 16 vCPUs (AMD EPYC)."]}